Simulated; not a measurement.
{"formula": "BaAl4Sb2O12", "space_group": "I4/m", "property": "band gap under pressure", "method": {"name": "r²SCAN, from cells of slightly less and more volume with the shape and atoms relaxed, at 0 K", "program": "dft", "known_error": "In our tests of r²SCAN on nine mostly stiff crystals without moments, the gap's dE/d ln V was on average 1.0 eV from the measured one and its dE/dP 7 meV per GPa, though a soft crystal's error per GPa can be many times that."}, "notes": ["The slopes leave out spin–orbit coupling, which can change them.", "The remaining notes are on the crystal's structure and ground state.", "The gap in r²SCAN is typically 20 to 30% too narrow, by our tests."], "structure": {"cell": {"a": 9.88, "c": 8.784}, "sites": [["Ba", "4e", 0, 0, 0.2153], ["Al", "16i", 0.1499, 0.3341, 0.1654], ["Sb", "8h", 0.1628, 0.6495, 0], ["O", "8h", 0.1495, 0.1997, 0], ["O", "8h", 0.1582, 0.4525, 0], ["O", "16i", 0.0382, 0.6688, 0.1743], ["O", "16i", 0.1564, 0.2024, 0.3315]], "relaxed_in": "r²SCAN", "starting_structure": "a calculated one from the Materials Project"}, "values": {"gap_slope_with_pressure_meV_per_GPa": 46.4, "gap_slope_with_log_volume_eV": -7.51, "least_direct_gap_slope_with_log_volume_eV": -7.51, "hydrostatic_bulk_modulus_GPa": 162}, "ground_state": {"method": "r²SCAN", "program": "dft", "energy_above_hull_meV_per_atom": 0, "band_gap_eV": 4.38, "band_gap_with_spin_orbit_eV": 4.39, "magnetic_order": "none"}, "notes_on_the_results": {"notes": ["With 2% less and more volume (steps of 0.02 in ln V), and the shape and atoms relaxed, the pressure changes by +3.38 and −3.09 GPa, which is a bulk modulus of 162 GPa. Each 1% of volume changes a by 0.38% and c by 0.23%.", "The r²SCAN gap changes by +151 meV when squeezed and by −149 meV when stretched, so dE/d ln V is −7.51 eV and dE/dP is 46.4 meV per GPa.", "The gap stays direct, so the least direct gap has nearly the same slope."]}, "run_times": {"this_property": ["r²SCAN relaxation in a fixed cell, 5 runs (38 atoms, 96 k-points): from 15 s (2 steps) to 34 s (5 steps) on 16 vCPUs (AMD EPYC), summing to 1.9 min.", "r²SCAN single point with band energies, 3 runs (38 atoms, 3×3×3 k-mesh, bands at 32 k-points): 12 to 13 s each on 16 vCPUs (AMD EPYC), summing to 37 s.", "Together these used 40 vCPU-minutes."]}}